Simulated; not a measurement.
{"formula": "Zr2Pt2Zn3", "space_group": "C2/m", "property": "relaxed structure and formation energy", "method": {"name": "r²SCAN", "program": "dft", "known_error": "On alloys and other crystals with few anions or none in our tests, it missed measured formation enthalpies by 0.05 eV per atom and volumes by 1.5% on average. Its competing phases and elements may have used any of our builds. Put on one zero, their energies agreed within 0.13 meV per atom in nine of ten, but about one magnetic run in fifty ended in another state."}, "notes": ["A learned potential took the relaxation's first steps, and DFT finished it. No distortion of lower symmetry was looked for, except any that an order of spins or orbitals brings, so the crystal may be unstable against one.", "The values with spin–orbit coupling rest on a further run, with no atom moved. All the others leave it out.", "The hull is built from a list of measured and predicted phases of these elements, in the same method. Most of those were relaxed by a learned potential and then loosely by DFT, which in a few left the potential's cell as it was.", "In our tests the cohesive energies of 22 transition metals missed by 0.4 eV per atom on average, and a compound carries its elements' errors in proportion.", "The states at the Fermi level are averaged over about 0.1 eV.", "A label such as Zn1 counts that element's sites, in the structure's order.", "The formation energy is relative to ω-Zr (lower in r²SCAN than its usual form), fcc Pt and hcp Zn.", "Our list of phases has no other structure of this formula, so none was compared."], "values": {"formation_energy_eV_per_atom": -0.779, "energy_above_hull_meV_per_atom": 16, "cohesive_energy_eV_per_atom": 4.66, "band_gap_eV": 0.0, "states_at_fermi_level_per_eV_per_atom": 0.46, "unenhanced_sommerfeld_coefficient_mJ_per_K2_per_mol_of_atoms": 1.09, "density_g_per_cm3": 10.79, "volume_Å3_per_atom": 16.9, "magnetic_order": "none", "formation_energy_with_spin_orbit_eV_per_atom": -0.774, "band_gap_with_spin_orbit_eV": 0.0, "states_at_fermi_level_with_spin_orbit_per_eV_per_atom": 0.46, "dimensions_of_bonding": 3, "is_polar": false, "nearest_neighbours_Å": {"Zn–Zn": 2.47, "Pt–Zn": 2.59, "Zr–Pt": 2.74}, "neighbours": {"Zr": "4 Pt (1 at 2.74, 2 at 2.80 and 1 at 2.87 Å), 8 Zn at 2.93 to 3.18 Å and 3 Zr (1 at 3.55 and 2 at 3.60 Å) [1 more Pt at 3.57 Å]", "Pt": "5 Zn (1 at 2.59, 2 at 2.63 and 2 at 2.70 Å), 4 Zr (1 at 2.74, 2 at 2.80 and 1 at 2.87 Å) and 1 Pt at 3.06 Å", "Zn1": "2 Zn at 2.57 Å, 4 Pt at 2.63 Å and 6 Zr (2 at 3.09 and 4 at 3.18 Å)", "Zn2": "2 Zn at 2.47 and 2.57 Å, 3 Pt (1 at 2.59 and 2 at 2.70 Å) and 5 Zr (2 at 2.93, 1 at 2.94 and 2 at 3.15 Å)"}, "lowest_mixture_of_other_formulas": [{"formula": "ZrPtZn", "space_group": "Cmcm", "share_of_atoms": 0.822, "formation_energy_eV_per_atom": -0.914, "structure_is_from": "Alexandria"}, {"formula": "Zr5Zn39", "space_group": "C2/m", "share_of_atoms": 0.102, "formation_energy_eV_per_atom": -0.203, "structure_is_from": "the Materials Project"}, {"formula": "Pt2Zn11", "space_group": "I-43m", "share_of_atoms": 0.075, "formation_energy_eV_per_atom": -0.306, "structure_is_by_analogy": true}], "energy_above_that_mixture_meV_per_atom": 16}, "structure": {"cell": {"a": 9.339, "b": 4.279, "c": 6.308, "beta": 110.23}, "sites": [["Zr", "4i", 0.3507, 0, 0.2336], ["Pt", "4i", 0.3498, 0, 0.7988], ["Zn", "2a", 0, 0, 0], ["Zn", "4i", 0.1102, 0, 0.4348]], "relaxed_in": "r²SCAN", "before_relaxation": {"source": "a calculated one from the Alexandria database", "space_group": "C2/m", "cell": {"a": 9.357, "b": 4.308, "c": 6.415, "beta": 110.15}, "sites": [["Zr", "4i", 0.3517, 0, 0.2311], ["Pt", "4i", 0.3483, 0, 0.7984], ["Zn", "2a", 0, 0, 0], ["Zn", "4i", 0.111, 0, 0.4344]]}}, "notes_on_the_results": {"notes": ["The relaxed crystal is itself among the listed phases, one from Alexandria.", "No lower state came from starting with parallel or opposed spins."]}, "run_times": {"relaxation_and_ground_state": ["The learned potential PET-MAD, first guess at the structure, which DFT may not use (7 atoms): 15 s on 4 vCPUs (AMD EPYC).", "r²SCAN single point, 6 runs (7 atoms): from 10 s (288 k-points, light settings) to 26 s (288 k-points, spin-polarised, light settings) on 4 vCPUs (AMD EPYC), summing to 1.7 min.", "r²SCAN single point, 5 runs: from 7 s (7 atoms, 864 k-points) to 19 s (14 atoms, 144 k-points, spin-polarised, light settings) on 16 vCPUs (AMD EPYC), summing to 65 s.", "r²SCAN relaxation, 2 runs (7 atoms): 13 s (384 k-points, 6 steps) and 19 s (864 k-points, 5 steps) on 16 vCPUs (AMD EPYC).", "r²SCAN single point with band energies (7 atoms, 400 k-points, bands at 506 k-points): 11 s on 16 vCPUs (AMD EPYC).", "r²SCAN single point with density of states (7 atoms, 196 k-points, 1,568-point k-mesh for the density of states): 8 s on 16 vCPUs (AMD EPYC).", "r²SCAN+SOC single point with density of states (7 atoms, 196 k-points, 1,568-point k-mesh for the density of states): 31 s on 16 vCPUs (AMD EPYC).", "Together these used 47 vCPU-minutes."]}}